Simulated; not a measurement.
{"formula": "Pd2VAl", "space_group": "P4/mmm", "property": "relaxed structure and formation energy", "method": {"name": "r²SCAN", "program": "dft", "known_error": "On magnetic metals in our tests, it missed measured formation enthalpies by 0.08 eV per atom and volumes by 2% on average. Its competing phases and elements may have used any of our builds. Put on one zero, their energies agreed within 0.13 meV per atom in nine of ten, but about one magnetic run in fifty ended in another state."}, "notes": ["A learned potential took the relaxation's first steps, and DFT finished it. No distortion of lower symmetry was looked for, except any that an order of spins or orbitals brings, so the crystal may be unstable against one.", "The hull is built from a list of measured and predicted phases of these elements, in the same method. Most of those were relaxed by a learned potential and then loosely by DFT, which in a few left the potential's cell as it was.", "In our tests the cohesive energies of 22 transition metals missed by 0.4 eV per atom on average, and a compound carries its elements' errors in proportion.", "The states at the Fermi level are averaged over about 0.1 eV.", "Our list of phases has no other structure of this formula, so none was compared.", "r²SCAN can give a metal moments that are too large, or that the real one lacks, and can choose the wrong order."], "values": {"formation_energy_eV_per_atom": -0.585, "energy_above_hull_meV_per_atom": 43, "cohesive_energy_eV_per_atom": 4.7, "band_gap_eV": 0.0, "states_at_fermi_level_per_eV_per_atom": 0.45, "unenhanced_sommerfeld_coefficient_mJ_per_K2_per_mol_of_atoms": 1.06, "density_g_per_cm3": 8.36, "volume_Å3_per_atom": 14.44, "magnetic_order": "antiferromagnetic", "kind_of_order_is_decided_in_this_method": true, "net_moment_μB_per_formula_unit": 0.0, "dimensions_of_bonding": 3, "is_polar": false, "nearest_neighbours_Å": {"Pd–Al": 2.59, "Pd–V": 2.81}, "neighbours": {"Pd": "4 Al at 2.59 Å, 4 V at 2.81 Å and 4 Pd at 2.83 Å [cuboctahedron]", "V": "8 Pd at 2.81 Å and 4 V at 2.83 Å [cuboctahedron]", "Al": "8 Pd at 2.59 Å and 4 Al at 2.83 Å [cuboctahedron]"}, "shortest_distances_of_other_pairs_Å": {"V–Al": 3.6}, "lowest_mixture_of_other_formulas": [{"formula": "Pd5Al3", "space_group": "Pbam", "share_of_atoms": 0.4, "formation_energy_eV_per_atom": -0.853, "structure_is_from": "the Materials Project"}, {"formula": "Pd2Al", "space_group": "Pnma", "share_of_atoms": 0.3, "formation_energy_eV_per_atom": -0.828, "structure_is_from": "the Materials Project"}, {"formula": "V5Pd", "space_group": "C2/m", "share_of_atoms": 0.3, "formation_energy_eV_per_atom": -0.126, "structure_is_by_analogy": true}], "energy_above_that_mixture_meV_per_atom": 43}, "structure": {"cell": {"a": 2.831, "c": 7.206}, "sites": [["Pd", "2g", 0, 0, 0.273], ["V", "1c", 0.5, 0.5, 0], ["Al", "1d", 0.5, 0.5, 0.5]], "relaxed_in": "r²SCAN", "before_relaxation": {"source": "a calculated one from the Alexandria database", "space_group": "P4/mmm", "cell": {"a": 2.819, "c": 7.253}, "sites": [["Pd", "2g", 0, 0, 0.2624], ["V", "1c", 0.5, 0.5, 0], ["Al", "1d", 0.5, 0.5, 0.5]]}}, "notes_on_the_results": {"notes": ["The formation energy is relative to fcc Pd (ferromagnetic in r²SCAN, unlike the real metal; the moments lower that metal by about 10 meV per Pd atom), bcc V and fcc Al."]}, "run_times": {"relaxation_and_ground_state": ["The learned potential PET-OMat, first guess at the structure, which DFT may not use (4 atoms): 8 s on 4 vCPUs (AMD EPYC).", "r²SCAN single point, 11 runs: from 3 s (4 atoms, 144 k-points, spin-polarised) to 14 s (16 atoms, 200 k-points, spin-polarised, light settings) on 4 vCPUs (AMD EPYC), summing to 72 s.", "r²SCAN single point, 5 runs (spin-polarised): from 11 s (16 atoms, 192 k-points, light settings) to 29 s (8 atoms, 2,048 k-points) on 16 vCPUs, summing to 96 s.", "r²SCAN relaxation (4 atoms, 845 k-points, spin-polarised, 8 steps): 12 s on 4 vCPUs (AMD EPYC).", "r²SCAN relaxation, 5 runs (spin-polarised): from 10 s (8 atoms, 384 k-points, 7 steps) to 41 s (16 atoms, 243 k-points, 7 steps) on 16 vCPUs, summing to 1.7 min.", "r²SCAN single point with band energies (8 atoms, 2,048 k-points, bands at 175 k-points, spin-polarised): 23 s on 16 vCPUs (Intel Xeon).", "Together these used 65 vCPU-minutes."]}}